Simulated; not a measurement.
{"formula": "Nb3Au2", "space_group": "I4/mmm", "property": "a calculation that gave no result", "of": {"calculation": "a search for hops corrected by DFT", "settings": {"ion": "Nb", "by": "interstitial", "directions": 3}}, "method": {"name": "a search for hops corrected by DFT, for the crystal as relaxed in r²SCAN", "program": "UPET 0.3.1, and the DFT code"}, "structure": {"cell": {"a": 3.403, "c": 15.278}, "sites": [["Nb", "2a", 0, 0, 0], ["Nb", "4e", 0, 0, 0.3999], ["Au", "4e", 0, 0, 0.1994]], "relaxed_in": "r²SCAN", "starting_structure": "a measured one from the Crystallography Open Database"}, "ground_state": {"method": "r²SCAN", "program": "dft", "energy_above_hull_meV_per_atom": 0, "magnetic_order": "none"}, "notes_on_the_results": {"notes": ["No barrier is given for interstitial Nb in all three directions, since DFT didn't settle the saddle in 10 steps from the learned potential's structure. The search ran in the learned potential PET-MAD, in a supercell of 45 atoms that repeats every 10.2 Å, with the crystal's lattice held. The interstitial is neutral, since the crystal is a metal. As the potential relaxes it in this supercell, without DFT, the interstitial can rest in several forms. Form A is at (0.00, 0.50, 0.15), with 2 Nb at 2.36 Å and 4 Au at 2.50 to 2.83 Å. Form B, which is 0.62 eV higher, is a pair of Nb atoms 2.35 Å apart that share one Nb1 site. Form C, which is 0.62 eV higher, is at (0.00, 0.50, 0.25), with 4 Au at 2.48 Å and 4 Nb at 2.80 Å. In r²SCAN, form A is the lowest, and form C is 0.35 eV higher and form B is 0.38 eV higher. Energies are counted from the interstitial's lowest form, and the potential's values, in the same supercell, are in brackets. Those values, all of the potential's other figures below and the lengths of the hops come from structures that the potential relaxed and DFT didn't. The interstitial's hops calculated in r²SCAN are one from form A to form C, of 1.45 Å along c, with its saddle at 0.31 eV (0.63); one from form A to form B, in which 2 atoms move together, by 2.03 and 1.20 Å, at 0.73 eV (0.62). DFT's steps broke off before they had settled the saddle at 0.73 eV, so that energy is only the last step's, and is no result. The potential's own energies, on structures that it relaxed and DFT didn't, give 0.63 eV in this supercell. DFT has no energy for the saddle that limits the path, so none of its figures counts as a value. The potential's own figures are also in doubt, since the interstitial's forms shift against each other by 0.32 eV between supercells of 45 and 270 atoms. In the supercell the potential has 0.20 eV for the saddle that limits its own easiest path, and on the same structures, with no atom moved, a second potential, PET-OMat, has 0.19 eV."]}, "run_times": {"this_calculation": ["The learned potential PET-MAD, relaxations and nudged elastic bands for an interstitial's hops, then single points of the smaller cell in PET-OMat (46 atoms, at least 15 paths, minima and saddles relaxed again with 271 atoms): 69 min on 16 vCPUs (AMD EPYC).", "The learned potential PET-MAD, finite-difference Hessian to precondition DFT's steps, 5 runs (46 atoms): 32 to 50 s each on 4 vCPUs (AMD EPYC), summing to 3.6 min.", "r²SCAN single point, 30 runs (46 atoms, 75 k-points): 30 s to 2.8 min each on 16 vCPUs (AMD EPYC), summing to 43 min.", "Together these used 30 vCPU-hours."]}}